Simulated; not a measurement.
{"formula": "ScAl3C3", "space_group": "P6_3/mmc", "property": "point defect", "of": {"defect": "interstitial C"}, "method": {"name": "r²SCAN supercell at one k-point, searched from several starting structures in PBEsol, corrected for its size, and set against HSE06's band edges", "program": "VASP 6.6.1, with our DFT code for the band edges and the permittivity, and pydefect 0.10.1 for the correction", "known_error": "This sort of defect wasn't checked systematically, but donors' levels deeper than 0.1 eV were 0.4 eV from measured ones on average, and anion vacancies' 0.6 eV; formation energies were 0.5 eV off for Schottky and Frenkel pairs, nearly all in halides, and a like calculation of neutral oxygen vacancies was 0.8 eV off."}, "notes": ["Charges from +4 to 0 were calculated, in a supercell of 126 atoms whose images lie 10.0 Å apart. There, at one mean-value k-point, away from Γ, VASP relaxed 19 defect structures with PBEsol, and then, with r²SCAN, the best at each charge that the defect held. A relaxation stops, often at its first step in the second functional, once it is predicted to gain under 4 meV more in the first or 8 meV in the second, and that gain is counted. One that runs out of steps may have up to 50 meV left. The size correction (after Kumagai and Oba) uses a static permittivity of 22 to over 200 by axis.", "The remaining notes are on the crystal's structure and ground state.", "In an intermetallic compound, boride, carbide or silicide of a transition metal, the gap in r²SCAN can be too wide as well as too narrow."], "caution": "Some of these results are doubtful; see the notes after them.", "values": {"host_band_gap_eV": 0.74, "stable_charges": null, "transition_levels": [{"charges": "+4/+2", "above_valence_band_eV": null, "below_conduction_band_eV": null}, {"charges": "+2/+1", "above_valence_band_eV": null, "below_conduction_band_eV": null}, {"charges": "+1/0", "above_valence_band_eV": null, "below_conduction_band_eV": null}], "formation_energy_with_fermi_level_at_valence_band_top_eV": {"+4": 3.55, "+3": 4.0, "+2": null, "+1": 4.16, "0": null}, "formation_energy_with_fermi_level_in_mid_gap_eV": null, "growth_for_these_energies": {"favours_the_defect": "most", "chemical_potentials_from_elements_at_0_K_eV": {"C": 0.0}, "in_equilibrium_with": ["elemental C"]}, "opposite_growth": {"chemical_potentials_from_elements_at_0_K_eV": {"C": -0.51}, "in_equilibrium_with": ["solid ScAl₃ from the Materials Project"], "adds_to_formation_energy_eV": 0.5}, "unpaired_electrons": {"+4": 0, "+2": 0, "+1": 1}, "capture_of_a_carrier": {"charge_before": 3, "captures": "hole", "zero_phonon_line_eV": 0.45, "relaxation_energy_eV": 0.3, "mean_phonon_energy_meV": 61, "huang_rhys_factor": 5.0, "classical_barrier_to_nonradiative_capture_eV": 0.02, "emission_peak_if_radiative_eV": null, "emission_width_at_300_K_eV": null}}, "structure": {"cell": {"a": 3.346, "c": 16.722}, "sites": [["Sc", "2a", 0, 0, 0], ["Al", "2c", "1/3", "2/3", 0.25], ["Al", "4f", "1/3", "2/3", 0.6295], ["C", "2d", "1/3", "2/3", 0.75], ["C", "4f", "1/3", "2/3", 0.0869]], "relaxed_in": "r²SCAN", "starting_structure": "a measured one from the Crystallography Open Database"}, "ground_state": {"method": "r²SCAN", "program": "our DFT code", "energy_above_hull_meV_per_atom": 0, "magnetic_order": "none"}, "notes_on_the_results": {"notes": ["Aligned by the mean electrostatic potential, HSE06's valence-band top lies 0.35 eV below r²SCAN's, and its conduction-band bottom 0.10 eV above r²SCAN's, whose gap is 0.29 eV with the supercell's settings. Unless it is said below, a deep level stays put while those edges move, so its depth changes by that edge's shift.", "The level (+1/0) isn't given: a further electron may well be held like the one before it, but this method can't show how deeply. It isn't known whether the defect can turn negative.", "At a charge of +1, with one unpaired electron and 64% of the atoms' spin on five Sc and one C, it has 2 C at 1.41 to 1.46 Å, and one Al atom has moved 0.8 Å away from it. At a charge of +4, it has 3 C at 1.54 Å.", "At a charge of 0 it or the atoms near it can rearrange, but the best such structure that was found misses being stable by 0.13 eV where it comes nearest: it has 2 C at 1.55 to 1.59 Å.", "At a charge of +3 the defect can capture a hole from the valence-band top, which frees 0.45 eV. The atoms then move, by 1.7 amu^½ Å in mass-weighted distance, and give 0.30 eV to phonons, so the emission peaks at 0.14 eV. Of that relaxation, 0.14 eV is the correction for the cell's size, mostly for the ions' polarisation beyond it. The motion and its forces are only those within the cell. By the forces that set off that motion, the phonons' mean energy is 61 meV, and so the Huang–Rhys factor is 5.0. That makes the band 0.32 eV wide at half its height in the cold, and 0.35 eV at 300 K. The two states' parabolas cross 0.02 eV up, which is the classical barrier to capture without light. Any error in HSE06's gap passes into these energies. This capture is at the level (+4/+3), 0.45 eV above the valence-band top and 0.30 eV below the conduction-band bottom. That isn't among the levels above, since the state at a charge of +3 misses being stable by 0.25 eV where it comes nearest. In that state, with one unpaired electron and 55% of the atoms' spin on five Sc and one C, it has 3 C at 1.55 Å. Stiff modes rule the phonons' mean energy, so the Huang–Rhys factor is a lower bound. By these energies so much of what the capture frees goes to phonons that it would hardly give light, so its peak and width are only for information. In our tests in GaN, this method's emission peaks were 0.15 to 0.9 eV too low.", "These further numbers aren't settled. By r²SCAN's own states, at +4, +3, +2, +1 and 0, (+1/0) lies 0.12 eV inside the conduction band.", "The closed shell at a charge of +2 came out unstable beside a stable open one, from whose structure it wasn't started. So a lower form or spin of it may have been missed, and its energy and levels aren't settled. That charge may be the lowest in mid-gap, so the energy there isn't settled.", "These numbers aren't settled, and are only for information. The charges that came out stable are +4, +1 and 0. With the Fermi level at the valence-band top, the formation energy came out at 4.45 eV at a charge of +2 and 4.90 eV or less at 0. A bound isn't a run's energy, but that of the next charge with a weakly bound carrier added. Counted from the valence-band top, the runs put the level (+4/+1) at 0.20 eV. In mid-gap the formation energy came out at 4.53 eV.", "Its structure at a charge of +2 isn't described here, and may differ by bonds that are broken or made. Each charge's spin was chosen in PBEsol, at a k-point that splits degenerate levels, so a higher one may be the true one. Only its likeliest places were calculated, so a lower one may have been missed. Only the nearest neighbours are listed, so longer bonds may be left out."]}, "run_times": {"this_property": ["Our DFT code, r²SCAN single point (14 atoms, 98 k-points): 6 s on 4 vCPUs (AMD EPYC).", "Our DFT code, HSE06 single point (14 atoms, 128 k-points): 22 s on 16 vCPUs (AMD EPYC).", "Our DFT code, r²SCAN single point with band energies (14 atoms, 162 k-points, bands at 4 k-points): 6 s on 4 vCPUs (AMD EPYC).", "Our DFT code, r²SCAN DFPT Γ-point phonons, permittivity and Born charges with their ground state (14 atoms, 128 k-points, 363-point k-mesh for the density and further k-points of its own for the field's response): 25 s on 16 vCPUs (AMD EPYC).", "Our DFT code, r²SCAN DFPT Γ-point phonons with their ground state (14 atoms, 507 k-points): 32 s on 16 vCPUs (AMD EPYC).", "pydefect, finite-size charge corrections, 21 runs: 3 to 7 s each on 4 vCPUs (AMD EPYC), summing to 1.8 min.", "Its runs, timed or not, include those on the perfect crystal, and any on an element, but not those behind its hull of competing phases."]}}